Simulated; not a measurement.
{"formula": "YMgPd2Ga2", "space_group": "P-3m1", "property": "plasma frequency and Fermi velocity", "method": {"name": "r²SCAN", "program": "The DFT code and BoltzTraP2 26.3.1", "known_error": "In our tests on 28 metals, its plasma frequencies missed the measured ones by 13% in the median and were mostly too high, most of all in the magnets Fe and FeSn, at 1.7 and 2.6 times the measured."}, "notes": ["BoltzTraP2 interpolated the bands from 572 irreducible k-points. The sums over the Fermi surface are at 300 K, without spin–orbit coupling. The plasma frequency is Drude's, unscreened. All electrons are taken to have one mean free path λ, which isn't calculated. Correlations that make electrons heavier are left out."], "values": {"plasma_frequency_eV": 5.97, "rms_fermi_velocity_1e5_m_per_s": 7.4, "resistivity_times_mean_free_path_1e-16_ohm_m2": 10.8, "lowest_plasma_frequency_eV": 5.07, "highest_plasma_frequency_eV": 6.37, "resistivity_times_mean_free_path_along_best_axis_1e-16_ohm_m2": 9.71, "resistivity_times_mean_free_path_along_worst_axis_1e-16_ohm_m2": 13.7}, "structure": {"cell": {"a": 4.364, "c": 6.658}, "sites": [["Y", "1a", 0, 0, 0], ["Mg", "1b", 0, 0, 0.5], ["Pd", "2d", "1/3", "2/3", 0.3005], ["Ga", "2d", "1/3", "2/3", 0.7169]], "relaxed_in": "r²SCAN", "starting_structure": "a calculated one from the Alexandria database"}, "ground_state": {"method": "r²SCAN", "program": "dft", "energy_above_hull_meV_per_atom": 39, "magnetic_order": "none"}, "notes_on_the_results": {"notes": ["The plasma frequency is 6.37 eV in the ab plane and 5.07 along c, with a root mean square of 5.97. On their own k-mesh, these sums have 0.46 states per eV and atom at the Fermi level.", "The resistivity times λ is 9.71 × 10⁻¹⁶ Ω m² in the ab plane and 13.7 along c, with a harmonic mean of 10.8."]}, "run_times": {"this_property": ["r²SCAN single point with band energies, 2 runs (6 atoms, 450 k-points): 13 s (bands at 82 k-points) and 23 s (bands at 238 k-points) on 4 vCPUs (AMD EPYC).", "r²SCAN single point with band energies, 3 runs (6 atoms, 450 k-points): from 9 s (bands at 572 k-points) to 11 s (bands at 320 k-points) on 16 vCPUs (AMD EPYC), summing to 30 s.", "BoltzTraP2, band interpolation and Boltzmann transport, 3 runs (6 atoms, 6 bands): from 12 s (82 irreducible k-points) to 19 s (572 irreducible k-points) on 4 vCPUs (AMD EPYC), summing to 47 s.", "Together these used 14 vCPU-minutes."]}}